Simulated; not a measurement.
{"material": "amorphous SiO₂/largely crystalline HfO₂ with an oxide layer of Gd, at 10.9×10¹⁴ cations/cm²", "family": "thinner and thicker dipole layers between amorphous silica and largely crystalline hafnia", "design": {"dopant": "Gd", "codopant": null, "share": 50, "cations": 12}, "added_cations_1e14_per_cm2": {"Gd": 10.88}, "method": "Learned potentials made this structure. NEP89 quenched the two films, and PET-MAD relaxed them, and then, with every mass set to 25 u, melted the middle of the stack at 5000 K, held it at 3200 K for 4.5 ps, cooled it to 1400 K in 9 ps and then to 100 K, and relaxed it. r²SCAN in VASP at 420 eV (PAW, Γ point, dipole correction) then relaxed it for up to 12 steps, towards 0.12 eV/Å. Atoms tagged 0 stayed where the potentials put them, and those tagged 2 moved as one body. A threshold shift is the vacuum step of a blank, which is the same stack with a layer of HfO₂, less this stack's. The learned potential is poor for open 4f shells, so it melted Y in place of Gd, and only the DFT relaxation tells the two apart. There Gd is trivalent, with its 4f electrons held in the core, so their levels are left out of the gap. Our DFT code has no PAW file of Eu, Gd or Yb with 4f in the core, so VASP calculated these cells. The undoped ones are our DFT code's. The blank's layer has as many cations as this one. What HSE06 adds to the blank is taken from a blank with eight. No cell was tested for whether bonds still join the silica to the hafnia.", "check_against_measurements": "At this dose the method failed its check. With La, Al and Y, mean shifts from the blank were 0.37 V off, where predicting no shift gives 0.29, though the three came out in the measured order. From the stack with no layer, which wasn't the check's zero, they were 0.20 V off. The measured values were interpolated or scaled from other doses, and the other elements and quantities are unchecked at this one. Measured with Gd alone, in other stacks: about −0.35 V from a cap of unknown dose, though +0.11 V without the gate's silicon overlayer (Caraveo-Frescas et al., Applied Physics Letters, 2012).", "limits": "There is no silicon channel, gate metal or fixed charge, and the layer was put at the interface by hand. The potentials have no explicit long-range electrostatics. PET-MAD's energies favour large dipoles more than r²SCAN's do, so it probably exaggerates differences between layers. The slab's free faces can set its gap. The melt's height is fixed by an assumed volume for each oxide, which the added thickness mostly repeats.", "note": "This is one small glass. Its step scatters from glass to glass by 0.6 to 1.2 V, depending on the layer, so only the mean of many is a prediction. A state's shares are of its weight inside VASP's PAW spheres, and another division would give other shares.", "zero_of_the_shifts": "The blank only adds HfO₂ to HfO₂, which should shift nothing, yet its vacuum step lies 0.41 ± 0.05 V from that of the stack with no layer, for an unknown cause. So the zero of these shifts is unsure by about that much, and those from the blank were mostly more negative than the measured ones.", "threshold_shift_of_all_cells_V": {"mean": -0.701, "standard_error": 0.078, "cells": 128, "mean_from_the_stack_with_no_layer": -0.291}, "r2SCAN": {"vacuum_step_hafnia_less_silica_eV": -0.134, "slab_gap_eV": 4.086, "highest_filled_state_shares": {"O": 0.91, "Si": 0.0, "Hf": 0.04, "Gd": 0.05}, "lowest_empty_state_shares": {"O": 0.44, "Si": 0.34, "Hf": 0.04, "Gd": 0.18}, "threshold_shift_V": -1.43, "largest_force_left_eV_per_angstrom": 0.143, "dopants": {"Gd": {"effective_coordination_number": 5.48, "oxygen_bond_angstrom": 2.308, "share_of_its_oxygens_on_Si": 0.24, "share_of_its_oxygens_on_Hf": 0.68}}, "Si_O_Si_bridges": 42, "oxygens_on_one_Si": 12, "O_O_bonds": 0}, "structure_from_the_learned_potentials": {"cell_angstrom": [10.5, 10.5, 31.0], "elements": "O O O O O O Si O O O O O Si Si O O Si O O Si O O Si Si O O O Si O Si Si O O O O O Si O O O Si O O Si Si Si O Si Si Si Si Si O O Si Si O O O O O Si O O Si O O O O O O O Hf O Hf Hf O Hf Hf Hf O Hf O O O O O O O Hf Hf O Hf Hf O O O O Hf O O O Hf O O O O Hf O O O O O Hf O O O Hf Hf Hf O Hf O O O Hf Hf O O O O O O O O O O Hf Hf O O O Hf O Gd Gd O O Gd O Gd O O Gd Gd Gd O O O O O O O O O Gd O Gd Gd O Gd O O Gd", "tags": "110111010000111101000011111101010110011010100010111110011111100110000001211121212222122121212111212211212112111221112111122221221122122221211122111111111111111111111111111111", "positions_angstrom": [[6.446, 5.47, 13.184], [0.838, 9.607, 16.358], [5.738, 10.232, 6.458], [1.644, 7.746, 14.575], [9.049, 4.406, 17.011], [4.941, 2.366, 9.741], [6.43, 6.566, 7.687], [2.111, 7.313, 12.035], [1.25, 0.537, 7.572], [0.655, 1.933, 5.451], [3.642, 8.702, 6.897], [6.142, 5.999, 9.208], [5.687, 4.779, 12.012], [5.112, 6.785, 10.187], [10.049, 1.369, 9.258], [5.54, 9.818, 12.662], [0.728, 7.141, 8.088], [2.274, 1.93, 9.59], [9.621, 7.134, 5.541], [8.644, 1.46, 8.426], [10.139, 5.967, 7.845], [3.02, 0.403, 5.779], [2.796, 7.841, 13.431], [9.477, 9.907, 12.353], [4.135, 7.047, 13.745], [6.402, 1.66, 11.746], [0.048, 8.952, 11.574], [10.143, 5.053, 13.128], [0.461, 9.756, 5.346], [6.616, 8.682, 12.298], [0.999, 1.764, 8.608], [4.558, 5.642, 11.21], [2.16, 6.698, 7.435], [0.841, 7.251, 9.726], [6.65, 4.07, 10.932], [4.944, 6.432, 6.972], [1.363, 0.512, 5.955], [7.625, 2.326, 9.348], [8.013, 9.37, 11.849], [7.773, 0.113, 8.2], [3.765, 1.246, 9.655], [8.379, 9.39, 6.029], [10.054, 3.669, 12.225], [7.14, 9.61, 7.086], [4.124, 10.233, 6.836], [3.674, 7.267, 7.607], [6.682, 2.147, 14.351], [10.28, 2.947, 6.436], [0.653, 7.46, 11.328], [1.102, 8.011, 16.067], [4.068, 10.415, 12.516], [6.436, 2.57, 10.381], [8.953, 5.114, 14.234], [0.056, 8.493, 7.492], [9.87, 8.713, 6.039], [5.678, 2.102, 13.141], [3.74, 0.327, 10.991], [2.976, 9.472, 13.196], [10.248, 7.13, 16.298], [10.19, 6.353, 12.111], [9.642, 1.002, 12.058], [9.252, 5.818, 6.489], [8.962, 2.128, 6.974], [5.943, 7.863, 11.062], [10.253, 2.21, 12.967], [9.746, 4.379, 5.845], [3.961, 7.389, 9.202], [6.796, 8.162, 7.75], [7.65, 5.815, 6.894], [4.055, 0.388, 8.33], [0.745, 3.134, 7.751], [4.247, 1.283, 13.447], [5.197, 6.686, 24.124], [5.538, 9.265, 18.286], [7.919, 3.604, 15.343], [5.809, 6.422, 14.885], [5.196, 2.802, 25.597], [5.816, 5.641, 20.208], [3.446, 4.098, 25.227], [3.368, 2.837, 21.536], [1.697, 2.802, 25.6], [6.948, 9.349, 25.225], [10.447, 0.319, 23.839], [6.946, 2.848, 23.643], [7.115, 7.205, 19.815], [5.199, 8.054, 25.595], [5.196, 10.494, 25.649], [5.159, 1.833, 21.968], [3.444, 2.847, 23.642], [8.101, 3.143, 18.603], [3.446, 9.348, 25.225], [0.905, 1.976, 16.743], [6.944, 4.098, 25.227], [0.063, 0.125, 21.499], [5.244, 7.19, 21.73], [4.864, 3.523, 12.735], [3.446, 0.32, 23.835], [7.912, 3.613, 20.881], [8.694, 6.684, 24.125], [10.45, 8.098, 23.639], [1.782, 6.687, 21.926], [4.23, 4.609, 21.11], [10.447, 9.346, 25.226], [1.646, 1.369, 22.027], [3.448, 5.571, 23.838], [10.272, 5.44, 20.618], [8.984, 1.469, 21.99], [1.696, 6.684, 24.123], [3.846, 10.021, 21.171], [2.957, 3.534, 15.472], [8.542, 6.797, 22.093], [8.697, 8.053, 25.596], [8.696, 10.495, 25.654], [3.306, 8.272, 21.514], [9.929, 2.951, 19.411], [2.721, 0.167, 18.281], [10.447, 2.846, 23.645], [7.21, 8.386, 21.475], [10.322, 7.378, 21.31], [9.986, 3.67, 21.286], [1.265, 9.018, 21.193], [5.198, 1.435, 24.124], [3.448, 8.097, 23.64], [1.696, 5.244, 25.65], [5.196, 5.244, 25.652], [7.053, 1.741, 21.338], [1.696, 1.434, 24.127], [8.698, 2.803, 25.6], [8.175, 9.704, 16.253], [0.198, 0.42, 19.577], [8.693, 5.244, 25.653], [6.945, 5.57, 23.837], [10.149, 7.624, 19.28], [6.95, 8.099, 23.64], [1.696, 8.052, 25.594], [6.949, 0.322, 23.837], [1.697, 10.493, 25.652], [4.175, 7.895, 17.594], [10.445, 4.098, 25.229], [3.593, 2.312, 19.656], [2.097, 4.317, 18.024], [9.118, 9.164, 21.454], [8.698, 1.435, 24.128], [10.444, 5.57, 23.839], [8.677, 8.012, 14.974], [9.719, 0.652, 15.881], [6.166, 4.486, 15.681], [6.875, 7.934, 13.709], [1.258, 9.108, 18.85], [6.674, 10.239, 21.009], [2.679, 3.557, 13.429], [7.247, 6.996, 16.254], [4.715, 1.704, 16.953], [4.384, 4.079, 17.066], [4.745, 0.434, 19.518], [8.485, 6.526, 18.061], [9.48, 2.368, 14.425], [6.977, 4.798, 18.694], [4.271, 9.377, 16.076], [3.071, 7.805, 19.547], [1.031, 4.888, 13.989], [1.311, 1.947, 13.295], [6.76, 1.782, 19.333], [4.497, 5.876, 18.819], [1.58, 3.642, 20.892], [1.511, 2.114, 18.917], [4.438, 6.354, 16.341], [2.932, 0.658, 16.204], [6.206, 0.068, 16.622], [7.984, 2.061, 16.796], [0.856, 4.142, 16.255], [9.645, 9.753, 13.952], [2.145, 7.629, 17.236], [2.382, 5.491, 19.888]]}, "structure_after_r2SCAN": {"cell_angstrom": [10.5, 10.5, 31.0], "elements": "O O O O O O Si O O O O O Si Si O O Si O O Si O O Si Si O O O Si O Si Si O O O O O Si O O O Si O O Si Si Si O Si Si Si Si Si O O Si Si O O O O O Si O O Si O O O O O O O Hf O Hf Hf O Hf Hf Hf O Hf O O O O O O O Hf Hf O Hf Hf O O O O Hf O O O Hf O O O O Hf O O O O O Hf O O O Hf Hf Hf O Hf O O O Hf Hf O O O O O O O O O O Hf Hf O O O Hf O Gd Gd O O Gd O Gd O O Gd Gd Gd O O O O O O O O O Gd O Gd Gd O Gd O O Gd", "tags": "110111010000111101000011111101010110011010100010111110011111100110000001211121212222122121212111212211212112111221112111122221221122122221211122111111111111111111111111111111", "positions_angstrom": [[6.493, 5.48, 13.167], [0.762, 9.69, 16.244], [5.738, 10.232, 6.458], [1.626, 7.792, 14.519], [8.93, 4.584, 16.911], [4.94, 2.392, 9.721], [6.43, 6.566, 7.687], [2.071, 7.379, 11.981], [1.25, 0.537, 7.572], [0.655, 1.933, 5.451], [3.642, 8.702, 6.897], [6.142, 5.999, 9.208], [5.719, 4.805, 11.998], [5.119, 6.808, 10.182], [10.051, 1.361, 9.243], [5.523, 9.863, 12.626], [0.728, 7.141, 8.088], [2.282, 1.955, 9.564], [9.621, 7.134, 5.541], [8.644, 1.46, 8.426], [10.139, 5.967, 7.845], [3.02, 0.403, 5.779], [2.774, 7.88, 13.377], [9.45, 10.036, 12.239], [4.119, 7.082, 13.657], [6.398, 1.688, 11.73], [0.031, 9.071, 11.473], [10.106, 5.17, 13.04], [0.461, 9.756, 5.346], [6.615, 8.751, 12.222], [0.999, 1.764, 8.608], [4.58, 5.672, 11.212], [2.16, 6.698, 7.435], [0.824, 7.286, 9.704], [6.665, 4.092, 10.905], [4.944, 6.432, 6.972], [1.363, 0.512, 5.955], [7.62, 2.337, 9.323], [7.989, 9.467, 11.743], [7.773, 0.113, 8.2], [3.769, 1.271, 9.637], [8.379, 9.39, 6.029], [10.003, 3.797, 12.121], [7.14, 9.61, 7.086], [4.124, 10.233, 6.836], [3.674, 7.267, 7.607], [6.6, 2.148, 14.364], [10.28, 2.947, 6.436], [0.617, 7.566, 11.288], [1.09, 8.098, 16.008], [4.044, 10.442, 12.484], [6.44, 2.593, 10.364], [8.98, 5.218, 14.207], [0.056, 8.493, 7.492], [9.87, 8.713, 6.039], [5.647, 2.13, 13.113], [3.726, 0.345, 10.957], [2.944, 9.507, 13.138], [10.276, 7.147, 16.226], [10.112, 6.502, 12.066], [9.588, 1.129, 11.914], [9.252, 5.818, 6.489], [8.962, 2.128, 6.974], [5.944, 7.932, 10.987], [10.169, 2.328, 12.859], [9.746, 4.379, 5.845], [3.961, 7.389, 9.202], [6.796, 8.162, 7.75], [7.65, 5.815, 6.894], [4.055, 0.388, 8.33], [0.745, 3.134, 7.751], [4.202, 1.322, 13.395], [5.116, 7.048, 23.932], [5.495, 9.478, 18.119], [7.857, 3.713, 15.277], [5.798, 6.501, 14.835], [5.115, 3.164, 25.405], [5.752, 5.94, 20.114], [3.365, 4.46, 25.035], [3.322, 3.168, 21.341], [1.616, 3.165, 25.408], [6.867, 9.711, 25.033], [10.366, 0.681, 23.647], [6.866, 3.21, 23.451], [7.031, 7.491, 19.672], [5.118, 8.416, 25.403], [5.115, 10.856, 25.457], [5.075, 2.158, 21.805], [3.364, 3.209, 23.45], [8.035, 3.407, 18.507], [3.366, 9.711, 25.033], [0.792, 2.231, 16.6], [6.863, 4.46, 25.035], [-0.03, 0.434, 21.335], [5.171, 7.53, 21.585], [4.874, 3.555, 12.696], [3.366, 0.682, 23.643], [7.869, 3.914, 20.756], [8.614, 7.046, 23.933], [10.369, 8.461, 23.447], [1.712, 7.039, 21.76], [4.179, 4.934, 21.012], [10.366, 9.708, 25.034], [1.541, 1.713, 21.83], [3.367, 5.933, 23.646], [10.172, 5.746, 20.495], [8.91, 1.788, 21.827], [1.615, 7.046, 23.931], [3.72, 10.403, 20.96], [2.933, 3.568, 15.4], [8.457, 7.135, 21.919], [8.616, 8.415, 25.404], [8.615, 10.857, 25.462], [3.233, 8.657, 21.354], [9.862, 3.251, 19.302], [2.637, 0.525, 18.115], [10.367, 3.208, 23.453], [7.132, 8.71, 21.304], [10.249, 7.698, 21.166], [9.936, 3.97, 21.163], [1.196, 9.351, 21.054], [5.117, 1.797, 23.932], [3.367, 8.46, 23.448], [1.615, 5.606, 25.458], [5.115, 5.606, 25.46], [6.973, 2.058, 21.215], [1.616, 1.796, 23.935], [8.617, 3.166, 25.408], [8.153, 9.774, 16.133], [0.088, 0.705, 19.421], [8.612, 5.606, 25.461], [6.864, 5.932, 23.645], [10.115, 7.911, 19.157], [6.869, 8.461, 23.448], [1.615, 8.415, 25.402], [6.868, 0.684, 23.645], [1.617, 10.856, 25.46], [4.149, 8.09, 17.494], [10.365, 4.46, 25.037], [3.603, 2.763, 19.414], [2.012, 4.609, 17.858], [9.038, 9.476, 21.267], [8.618, 1.798, 23.936], [10.363, 5.933, 23.647], [8.724, 8.089, 14.848], [9.662, 0.803, 15.8], [6.103, 4.576, 15.608], [6.88, 7.964, 13.598], [1.222, 9.415, 18.702], [6.597, 10.558, 20.87], [2.65, 3.657, 13.345], [7.222, 7.118, 16.134], [4.714, 1.854, 16.855], [4.331, 4.205, 17.093], [4.721, 0.778, 19.282], [8.445, 6.758, 18.003], [9.332, 2.482, 14.27], [6.866, 5.037, 18.606], [4.161, 9.547, 15.935], [3.064, 8.163, 19.409], [1.028, 5.029, 13.842], [1.222, 2.053, 13.232], [6.685, 2.106, 19.234], [4.426, 6.181, 18.739], [1.526, 3.979, 20.747], [1.431, 2.414, 18.772], [4.442, 6.526, 16.27], [2.873, 0.956, 16.012], [6.137, 0.177, 16.356], [7.952, 2.235, 16.719], [0.722, 4.441, 16.123], [9.613, 9.914, 13.834], [2.139, 7.767, 17.175], [2.286, 5.845, 19.724]]}, "run_times": ["melt and quench of 2 cells with the learned potential PET-MAD, 64 runs (174 atoms): 2,160 to 6,438 s each on 4 vCPUs (AMD EPYC, Intel Xeon).", "r²SCAN relaxation in VASP, 128 runs (174 atoms): 1,332 to 7,507 s each on 16 vCPUs (AMD EPYC, Intel Xeon).", "HSE06 single point in VASP, 4 runs (174 atoms): 1,498 to 1,744 s each on 16 vCPUs (AMD EPYC)."]}